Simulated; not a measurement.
{"property": "capture of carriers at a defect's level", "host": "monoclinic HfO₂", "formula": "HfO2", "space_group": "P2_1/c", "defect": "Si on a site of Hf", "symbol": "Si_Hf", "level": "(+1/0)", "series": ["Capture at the levels of Si_Hf in monoclinic HfO₂", "Capture at the (+1/0) level of Si_Hf in monoclinic HfO₂, alone and with a neighbouring defect", "Capture at the (+1/0) level of defects on a site of Hf in monoclinic HfO₂", "Capture at the (+1/0) level of Si on a cation's site, in several hosts"], "method": "Every value is calculated by DFT, and not measured, in our plane-wave PAW DFT code. Each is under its method's name: the screened hybrid HSE06; DD-r²SCAN, which is r²SCAN with a share of 1/ε∞ = 0.22 of unscreened exact exchange; the middle-range hybrid HISS; or plain r²SCAN, whose gap is too narrow. The cell has 144 sites, on r²SCAN's lattice, with one mean-value k-point and smooth cutoffs centred on 510 eV (HSE06 and HISS) and 540 eV (DD-r²SCAN and r²SCAN). Each charge's start came from a search of many sites, shapes and spins in r²SCAN and HSE06, on an earlier build. HSE06 relaxed those starts. To find two states that a downhill path joins, one charge's structure is then given the other charge and relaxed. Each method relaxed both states at those spins, and followed each along the line through the minima, with closed shells kept unpolarised. Lower electronic states were searched for at both minima's structures, and not at the other points. The points take a looser SCF tolerance than the default, which moved a test's energy by under 0.2 meV. Where the carrier leaves its orbital on the defect, the difference of the two curves is extended as a straight line. Levels have Kumagai and Oba's correction (Phys. Rev. B 89, 195205), and count from that method's own band edges. The ions beyond the cell are added, as a second vibration that a point charge displaces, to the relaxation energies, Huang–Rhys factors, light, barriers and cross-sections. Cross-sections follow Alkauskas, Yan and Van de Walle (Phys. Rev. B 90, 075202), on each method's anharmonic curves. All take HSE06's electron–phonon coupling with the bands within 26 meV of the edge, uncorrected for the cell's charge, and a point charge's Sommerfeld factor at HSE06's harmonic mean mass. That analysis is by our own code. There is no spin–orbit coupling, dispersion term, vibrational entropy or narrowing of the gap by vibrations.", "lab_check": {"result": "This kind missed most of the marks that were set before it was compared with measurements. Only its levels passed. The figures are HSE06's, mostly for Si, Ge and GaN, and no gate oxide or silicon nitride was checked.", "levels": "Passed in HSE06 and DD-r²SCAN, and missed in the other two. 55 of 57 were found, and missed by 0.13 eV on average (10% of the gap), and by up to 0.67. DD-r²SCAN's missed by 0.13, HISS's by 0.18 and r²SCAN's by 0.28. Differences within a host missed by 0.14 eV, which is 90% of their mean size, though those over 0.2 eV had the right sign in 93% of pairs. The only three in oxides (Ga₂O₃ and ZnO) were all about 0.4 eV too shallow (34 to 71% of their depth). HSE06's gaps of GaN and AlN are 8% too narrow, and the other hybrids' 5 to 16% too wide. Oxides' gaps may be further off.", "relaxation_energies": "Missed. 20 were too large by 0.17 eV on average (53% of the measured mean), as an offset and not a factor, and the other hybrids' were larger still. In GaN about 0.07 eV of that comes from how the measured ones are defined. Changes within a host were good to 28%, and those over 0.1 eV had the right sign in 96% of pairs. Ten phonon energies were 37% too low, largely as they leave out the ions beyond the cell.", "light": "Missed. All 16 energies were too low, by 0.45 eV on average (17%; DD-r²SCAN's missed by 12% and HISS's by 11%) and by up to 1.3 in ZnO, though changes over 0.2 eV within a host all had the right sign. Ten widths in GaN were within 11% on average, but their order was unreliable.", "cross_sections": "Missed badly. 30 of 44 got a value. The 16 that release under three times their relaxation energy were off by a median factor of 10, and by up to 10⁵. The other 14 were off by a median factor of about 6,000, and by up to 10¹⁰ or more, nearly all too low, as were all 7 at attractive centres.", "barriers": "Missed. The cross-sections' own had a value for only 11, which missed by 0.02 eV on average, or as much as their size. Of the 16 classical barriers on the curves, 8 were under 0.1 eV, and the rest were 0.12 to 2.3 eV. So a high barrier or a small cross-section here doesn't show that the real capture is slow."}, "known_error": "A random sample, of 69 levels of 25 defects, was repeated in HSE06 in a cell about twice as large, at one k-point. In gaps over 2 eV the levels moved by 0.3% of the gap on average, the relaxation energies by 1.5% of their mean and the barriers by 5% of theirs. In narrower gaps those were 1.3%, 7% and 27%, the last mostly in a few cases. Cross-sections typically moved under twofold, but at worst by over 10⁵ (in Ge). By the later, fuller set of those repeats, about one in nine distances between the minima, and one in seven Huang–Rhys factors, moved by 10% or more. Searching 26 crossings in all coordinates changed their barriers by about 20% of their mean, and lowered 5 by over 0.1 eV. In a small cell, VASP's HSE06 repeated 172 sums of the two relaxation energies to 0.3% of their mean in the wider gaps, and to 0.5% in the narrower. In one more it ended in another electronic state, and was 55% higher. A barrier that rests on an extended curve is rough. Searching 61 defects again, with three times the random moves, found a lower state at 7 of their 183 stable charges (4%).", "definitions": "Q is the mass-weighted distance along the straight line from the higher charge's minimum (x = 0) to the lower's (x = 1). A charge's relaxation energy is its energy at the other's structure above its own minimum. Its phonon energy is from the cell's curvature along Q about that minimum, and its Huang–Rhys factor counts the phonons in its relaxation. A barrier on the curves is the least classical energy at which the two states meet, with the carrier at its band's edge. Tunnelling or a crossing off the line can make a real activation energy far lower, and a repulsive centre's field adds to it. Marcus's is (released − λ)²/4λ, for the mean relaxation energy λ, where the two are within twofold. A capture is inverted if it releases more than the final charge's relaxation energy. Light's energies are vertical ones, between the level and that band's edge. They're given where they lie in the gap and both charges keep the carrier on the defect, and don't show that it glows. A width is at half height, for a Gaussian. It takes one vibration along the line for all those in the cell, and so is narrower than they would give wherever soft and stiff ones both take part. A cross-section is for direct capture by many phonons alone, into one final structure, and is the coefficient over √(3kT/m), with the density-of-states mass. It leaves out capture through excited or hydrogen-like states, other vibrations, Auger capture and light, so a real one can be far larger. The carrier is taken to be in its band, though many oxides trap holes by themselves. A host's atom between the sites, with an empty site beside it, has sometimes just swung aside by about 1 Å, with its bonds whole. A small v is a vacancy.", "notes_with_values_in_HSE06_unless_they_name_another_method": ["In this host HSE06 traps a hole with no defect, about 0.11 eV from its band's edge. So a defect binds one only by as much as its level is deeper than that."], "band_gap_eV": {"HSE06": 5.72, "DD-r²SCAN": 6.58, "HISS": 6.58, "r²SCAN": 4.59}, "level_above_valence_band_eV": {"HSE06": 0.7, "DD-r²SCAN": 1.14, "HISS": 1.11, "r²SCAN": 0.08}, "distance_between_the_minima_u½Å": {"HSE06": 3.43, "DD-r²SCAN": 3.41, "HISS": 3.44, "r²SCAN": 3.04}, "longest_move_of_an_atom_Å": {"HSE06": 0.3, "DD-r²SCAN": 0.28, "HISS": 0.27, "r²SCAN": 0.25}, "part_of_each_relaxation_energy_from_ions_beyond_the_cell_eV": 0.28, "states": [{"charge": 1, "net_spin_μB": 1, "structure_in_HSE06": "One Si lies 0.56 Å from a 7-fold site of Hf, with 4 O at 1.64 to 1.69 Å. Of the host's other atoms, these have drawn apart: Hf–O from 2.24 to 3.08 Å.", "relaxation_is_a_rough_one_from_an_extended_curve_in": "HSE06, DD-r²SCAN and r²SCAN", "relaxation_energy_eV": {"HSE06": 1.16, "DD-r²SCAN": 1.26, "HISS": 1.33, "r²SCAN": 0.82}, "phonon_energy_meV": {"HSE06": 28, "DD-r²SCAN": 28, "HISS": 28, "r²SCAN": 24}, "Huang_Rhys_factor": {"HSE06": 35.0, "DD-r²SCAN": 39.0, "HISS": 40.0, "r²SCAN": 25.0}}, {"charge": 0, "net_spin_μB": 0, "relaxation_energy_eV": {"HSE06": 1.66, "DD-r²SCAN": 1.64, "HISS": 1.67, "r²SCAN": 1.31}, "phonon_energy_meV": {"HSE06": 31, "DD-r²SCAN": 31, "HISS": 32, "r²SCAN": 31}, "Huang_Rhys_factor": {"HSE06": 48.0, "DD-r²SCAN": 47.0, "HISS": 47.0, "r²SCAN": 37.0}}], "electron_capture": {"reaction": "Si_Hf(+1) + e⁻ → Si_Hf(0)", "centre": "attractive", "energy_released_eV": {"HSE06": 5.02, "DD-r²SCAN": 5.44, "HISS": 5.47, "r²SCAN": 4.5}, "Marcus's_barrier_eV": {"HSE06": 2.3, "DD-r²SCAN": "over 2.5", "HISS": "over 2.5", "r²SCAN": "over 2.5"}, "emitted_light_eV": {"HSE06": 3.36, "DD-r²SCAN": 3.81, "HISS": 3.8, "r²SCAN": 3.2}, "its_width_at_0_K_eV": {"HSE06": 0.64, "DD-r²SCAN": 0.63, "HISS": 0.63, "r²SCAN": 0.59}, "doubts_on_the_cross_section": "In HSE06 the capture releases over three times its relaxation energy, where one vibration gives far too little, and other routes usually take over. An attractive centre often captures much faster through its hydrogen-like states.", "direct_multiphonon_cross_section_at_300_K_cm²": {"HSE06": "under 1e-24", "DD-r²SCAN": "under 1e-24", "HISS": "under 1e-24", "r²SCAN": "under 1e-24"}, "in_HSE06": {"coupling_eV_per_u½Å": 0.0072, "coupling_taken_at": "Si_Hf(+1)", "Sommerfeld_factor_at_300_K": 10.0}}, "hole_capture": {"reaction": "Si_Hf(0) + h⁺ → Si_Hf(+1)", "centre": "neutral", "energy_released_eV": {"HSE06": 0.7, "DD-r²SCAN": 1.14, "HISS": 1.11, "r²SCAN": 0.08}, "barrier_rests_on_an_extended_curve_in": "HSE06, DD-r²SCAN and r²SCAN", "barrier_on_the_curves_eV": {"HSE06": 0.06, "DD-r²SCAN": 0.0, "HISS": 0.01}, "Marcus's_barrier_eV": {"HSE06": 0.09, "DD-r²SCAN": 0.02, "HISS": 0.03, "r²SCAN": 0.23}, "absorbed_light_that_frees_the_carrier_eV": {"HSE06": 2.36, "DD-r²SCAN": 2.77, "HISS": 2.78, "r²SCAN": 1.39}, "doubts_on_the_cross_section": "A value over 1.4e-14 cm² passes what s-wave scattering allows at 300 K, so it only shows that the capture is very fast.", "direct_multiphonon_cross_section_at_300_K_cm²": {"HSE06": 2.3e-15, "DD-r²SCAN": 1.6e-14, "HISS": 1.2e-14, "r²SCAN": 1.1e-17}, "its_range_among_the_hybrids_in_decades": 0.8, "in_HSE06": {"coupling_eV_per_u½Å": 0.021, "coupling_taken_at": "Si_Hf(+1)", "Sommerfeld_factor_at_300_K": 1.0, "coefficient_at_300_K_cm³_per_s": 1.5e-08, "cross_section_cm²": {"150 K": 1.9e-15, "450 K": 2.5e-15}, "its_activation_energy_near_300_K_eV": 0.01}}, "agreement_between_methods": {"the_level_lies": {"in the gap's lower half": "HSE06, DD-r²SCAN, HISS and r²SCAN"}, "the_lower_barrier_on_the_curves_is": {"the hole's": "HSE06, DD-r²SCAN, HISS and r²SCAN"}, "the_electron's_capture_is": {"inverted": "HSE06, DD-r²SCAN, HISS and r²SCAN"}, "the_hole's_capture_is": {"not inverted": "HSE06, DD-r²SCAN, HISS and r²SCAN"}, "range_of_λ_among_the_hybrids_as_percent_of_its_mean": 6}, "atoms_in_HSE06": {"orbital_that_takes_the_carrier": "By Löwdin's projections at x = 0.5 and one k-point, which can make like atoms differ, it has 51% on O7 (mostly p), 25% on O3 (mostly p) and 6% on O8 (mostly p), and 2% on the half of the atoms that is furthest from the defect.", "bonds_and_near_distances_that_change_most_Å_from_+1_to_0": ["O3–O7 2.17 → 2.56", "Hf5–O3 3.081 → 2.777", "Hf3–O3 2.604 → 2.359", "Hf1–O7 2.184 → 2.053", "Hf2–O7 2.210 → 2.101", "Hf4–O10 2.098 → 2.173", "Hf3–O9 2.032 → 2.088"], "columns": "atom | place at x = 0, in Å from the defect's middle | move to x = 1, in Å | moments at x = 0 and 1, in μB | Bader charges likewise", "nearest_atoms": ["Si1 | 0.00 0.00 0.00 | -0.04 -0.13 -0.06 | 0.01 0.00 | 3.28 3.27", "O1 | 1.21 -1.08 0.20 | 0.02 -0.05 0.01 | 0.01 0.00 | -1.53 -1.53", "O2 | 0.56 1.35 -0.76 | -0.01 -0.11 -0.04 | 0.00 0.00 | -1.55 -1.55", "O3 | -1.08 -0.76 -1.03 | 0.04 -0.29 -0.02 | 0.34 0.00 | -1.34 -1.56", "O4 | 0.10 0.51 1.60 | -0.03 -0.05 -0.05 | 0.00 0.00 | -1.53 -1.52", "O6 | -1.75 -1.73 1.28 | -0.01 0.02 0.04 | 0.01 0.00 | -1.36 -1.36", "O7 | -1.85 1.12 -1.79 | -0.01 0.12 -0.06 | 0.55 0.00 | -1.00 -1.36", "Hf1 | -0.12 2.13 -2.67 | -0.06 -0.03 0.00 | 0.01 0.00 | 2.79 2.77", "Hf2 | -2.79 2.54 -0.39 | 0.04 -0.03 -0.06 | 0.01 0.00 | 2.77 2.78", "Hf3 | -2.79 -2.61 -0.35 | 0.07 0.05 -0.01 | 0.00 0.00 | 2.77 2.78", "Hf4 | -2.37 -0.43 -3.11 | 0.04 0.06 0.09 | 0.00 0.00 | 2.77 2.77", "Hf5 | -0.03 -3.15 -2.68 | -0.02 0.04 0.03 | 0.00 0.00 | 2.73 2.74", "O8 | -3.52 3.19 -2.34 | -0.08 0.10 0.02 | 0.04 0.00 | -1.35 -1.36", "O9 | -4.47 -3.70 -0.69 | 0.03 0.01 -0.01 | 0.00 0.00 | -1.35 -1.36", "O10 | -3.08 -1.13 -4.95 | 0.01 0.01 0.03 | 0.00 0.00 | -1.36 -1.36"]}, "curves_in_HSE06": {"columns": "x | Q in u½Å | the cell's energy in eV above its own minimum, of Si_Hf(+1) | of Si_Hf(0). Brackets mark a point that the curve leaves out, as one charge's electrons are changing their state there or before it, and a dash one that wasn't obtained.", "points": ["-1.05 | -3.58 | 1.429 | 6.044", "-0.72 | -2.45 | 0.625 | 4.206", "-0.38 | -1.29 | 0.161 | 2.655", "0.00 | 0.00 | 0.000 | 1.378", "0.25 | 0.86 | 0.064 | 0.769", "0.50 | 1.71 | 0.241 | 0.340", "0.75 | 2.57 | 0.505 | 0.085", "1.00 | 3.43 | (0.719) | 0.000", "1.32 | 4.53 | (0.863) | 0.140", "1.66 | 5.70 | (1.305) | 0.603", "2.01 | 6.87 | (2.082) | 1.406", "2.36 | 8.09 | (3.255) | 2.608"]}, "host_crystal": {"primitive_cell_Å": ["5.1136 0.0000 -0.0068", "0.0000 5.1816 0.0000", "-0.8647 0.0000 5.2237"], "supercell_matrix": [[-1, 2, -1], [1, 2, 1], [2, -1, -1]], "nearest_image_Å": 12.4, "means_over_directions_in_r²SCAN": {"optical_permittivity": 4.55, "static_permittivity": 17.6, "mean_longitudinal_optical_phonon_meV": 83}, "masses_of_one_band_and_valley_in_HSE06": {"electron": {"density_of_states": 1.6, "harmonic_mean": 1.3}, "hole": {"density_of_states": 3.1, "harmonic_mean": 2.7}}}, "run_times": ["HSE06 relaxation and search for lower electronic states in our DFT code, 3 runs (144 atoms): 35 to 47 s each on one H200.", "HSE06 in our DFT code: both charges' relaxations, the points of both curves, and the searches for lower electronic states (144 atoms): 248 s on one H200.", "HSE06 relaxation of the perfect supercell, and band edges in the primitive cell, in our DFT code (144 atoms): 19 s on one H200.", "HSE06 electron–phonon couplings with the band edges in our DFT code (144 atoms): 107 s on one H200.", "DD-r²SCAN in our DFT code: both charges' relaxations, the points of both curves, and the searches for lower electronic states (144 atoms): 300 s on one H200.", "DD-r²SCAN relaxation of the perfect supercell, and band edges in the primitive cell, in our DFT code (144 atoms): 17 s on one H200.", "HISS in our DFT code: both charges' relaxations, the points of both curves, and the searches for lower electronic states (144 atoms): 297 s on one H200.", "HISS relaxation of the perfect supercell, and band edges in the primitive cell, in our DFT code (144 atoms): 49 s on one H200.", "r²SCAN in our DFT code: both charges' relaxations, the points of both curves, and the searches for lower electronic states (144 atoms): 863 s on 32 vCPUs (AMD EPYC).", "r²SCAN relaxation of the perfect supercell, and band edges in the primitive cell, in our DFT code (144 atoms): 20 s on 32 vCPUs (AMD EPYC)."]}